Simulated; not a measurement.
{"formula": "OsO4", "space_group": "C2/c", "property": "the formation energy and the cohesive energy", "method": {"name": "the RPA on formation and cohesion, starting from the crystal as relaxed in r²SCAN+rVV10", "program": "VASP 6.6.1", "as_run": ["VASP calculated the energy by the RPA, with exact exchange, on r²SCAN's orbitals, for the structure that r²SCAN+rVV10 relaxed, and moved no atom."], "by_quantity": ["formation energy, cohesive energy: RPA"], "in_general": "Exact exchange plus correlation in the random-phase approximation (RPA), on r²SCAN's orbitals, for the relaxed crystal, its elements and most free atoms, without vibrations. It takes metals and magnets. In our tests it missed 41 measured formation enthalpies by 0.05 eV per atom on average, and r²SCAN by 0.07. Twelve light insulators' cohesive energies were 0.1 to 0.4 eV per atom below the measurements in Goldzak et al. (2022). VASP gives the exchange and correlation energies. In a second check, our DFT code repeats them for the crystal and most elements, but no free atom. Our own scripts combine and extrapolate runs with several cutoffs, k-meshes, boxes and frozen cores.", "caveats": ["In our tests the RPA bound most nonmagnetic oxides and fluorides too weakly, usually by under 0.1 eV per atom, and at worst by about 0.2.", "The error is judged from the changes with the k-mesh and from tests against a second program. The cohesive energy's error also has an allowance for the free atoms, which is largest, and partly a guess, for an open d shell. Both errors leave out the RPA's own error.", "The RPA's orbitals, r²SCAN's and not PBEsol's, were chosen here partly because they matched measured energies and volumes slightly better, in tests that may have included this crystal.", "An early structure has it in C2. This is the later one, in C2/c."]}, "notes": ["VASP calculated the energy by the RPA, with exact exchange, on r²SCAN's orbitals, for the structure that r²SCAN+rVV10 relaxed, and moved no atom.", "The error is judged from the changes with the k-mesh and from tests against a second program. The cohesive energy's error also has an allowance for the free atoms, which is largest, and partly a guess, for an open d shell. Both errors leave out the RPA's own error. Between two forms of one formula the elements cancel, which usually leaves an error of 0.01 to 0.025 eV per atom. The calculations went as far as 32 k-points for OsO₄, with reduced cutoffs on the finest mesh."], "values": {"formation_energy_by_the_RPA_in_eV_per_atom": -0.88, "cohesive_energy_by_the_RPA_in_eV_per_atom": 4.58}, "structure": {"cell": {"a": 9.172, "b": 4.332, "c": 8.329, "beta": 116.58}, "sites": [["Os", "4e", 0, 0.2453, 0.25], ["O", "8f", 0.1186, 0.0182, 0.4267], ["O", "8f", 0.1199, 0.4722, 0.1921]], "relaxed_in": "r²SCAN+rVV10", "starting_structure": "a calculated one from the Materials Project"}, "notes_on_the_results": {"notes": ["Formation energy by the RPA: −0.88 ± 0.03 eV per atom, from hcp Os (space group P6_3/mmc) and O₂ molecules, whose energies were found beforehand. Solid Os is as r²SCAN+rVV10 relaxed it.", "r²SCAN+rVV10 itself gives a formation energy of −1.022 eV per atom. In our tests the RPA bound most nonmagnetic oxides and fluorides too weakly, usually by under 0.1 eV per atom, and at worst by about 0.2.", "Cohesive energy by the RPA: 4.58 ± 0.13 eV per atom, from free atoms, without zero-point motion. For comparison, it gives 8.7 ± 0.6 for hcp Os and 2.46 for O₂ molecules, in eV per atom.", "r²SCAN+rVV10 itself gives a cohesive energy of 5.02 eV per atom. On the same structure as the RPA, exact exchange alone gives 0.8 eV per atom. All of these leave out spin–orbit coupling, which lowers a free atom of Os, whose shell is open. That alone would make a measured cohesive energy lower."], "on_the_method": {"uncertainty_of_the_calculation": {"formation energy": "0.03 eV per atom", "cohesive energy": "0.13 eV per atom"}}}, "run_times": {"this_calculation": ["Choice of k-meshes: 1 s on 4 vCPUs (AMD EPYC).", "VASP, r²SCAN ground state, 4 runs (10 atoms): from 18 s (18 k-points) to 3.3 min (864 k-points) on 16 vCPUs (AMD EPYC), summing to 4.3 min.", "VASP, RPA@r²SCAN total energy with its ground state (10 atoms, 2×2×2 k-mesh, 540 eV cutoff, all bands, 360 eV response cutoff): 63 min on 32 vCPUs (AMD EPYC).", "VASP, RPA@r²SCAN total energy at reduced cutoffs with its ground state (10 atoms, 2×2×2 k-mesh, 400 eV cutoff, bands to 220 eV, 150 eV response cutoff): 4.0 min on 16 vCPUs (AMD EPYC).", "VASP, RPA@r²SCAN total energy at reduced cutoffs with its ground state, 2 runs (10 atoms, 400 eV cutoff, bands to 220 eV, 150 eV response cutoff): 6.2 min (18 k-points) and 15 min (32 k-points) on 32 vCPUs (AMD EPYC).", "Together these used 47 vCPU-hours."]}}